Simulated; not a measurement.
{"formula": "PtS2", "space_group": "R-3m", "property": "point defect", "of": {"defect": "Pt vacancy"}, "method": {"name": "HSE06 supercell at one k-point, with the atoms held where r²SCAN+rVV10 left them after a search in PBEsol, and corrected for its size", "program": "VASP 6.6.1, with our DFT code for the band gap and the permittivities, our DFT code for the step to the valence-band top, and pydefect 0.10.1 for the correction", "known_error": "This sort of defect wasn't checked systematically, but donors' levels deeper than 0.1 eV were 0.3 eV from measured ones on average, and anion vacancies' 0.5 eV. Any check of this hybrid's levels against measurement, here or in the notes, used r²SCAN's step from the supercell's highest filled level to the valence-band top. None was repeated with the hybrid's own step, which is used here. That step is calculated in our DFT code, and is taken to be the same in VASP."}, "notes": ["Charges from +2 to −4 were calculated, in a supercell of 48 atoms whose images lie 10.2 Å apart. There, at one mean-value k-point, away from Γ, VASP relaxed 42 defect structures with PBEsol, and then, with r²SCAN+rVV10, the best at each charge that the defect held. A relaxation stops, often at its first step in the second functional, once it is predicted to gain under 4 meV more in the first or 8 meV in the second, and that gain is counted. One that runs out of steps may have up to 50 meV left. The size correction (after Kumagai and Oba) uses a static permittivity of 4.1 to 13.3 by axis.", "The remaining notes are on the crystal's structure and ground state.", "The gap in r²SCAN+rVV10 is typically 20 to 30% too narrow, by our tests."], "caution": "Some of these results are doubtful; see the notes after them.", "structure": {"cell": {"a": 3.523, "c": 18.561}, "sites": [["Pt", "3a", 0, 0, 0], ["S", "6c", 0, 0, 0.4005]], "relaxed_in": "r²SCAN+rVV10", "starting_structure": "a calculated one from the Alexandria database"}, "values": {"host_band_gap_eV": 2.07, "stable_charges": [1, 0, -1, -2], "further_charges_may_be_stable": true, "transition_levels": [{"charges": "+1/0", "above_valence_band_eV": 0.44, "below_conduction_band_eV": 1.63}, {"charges": "0/-1", "above_valence_band_eV": 1.65, "below_conduction_band_eV": 0.42}, {"charges": "-1/-2", "above_valence_band_eV": 1.83, "below_conduction_band_eV": 0.24}]}, "ground_state": {"method": "r²SCAN+rVV10", "program": "our DFT code", "energy_above_hull_meV_per_atom": 38, "magnetic_order": "none"}, "notes_on_the_results": {"notes": ["VASP then ran HSE06 on six of the defect's structures and on the perfect cell, with the atoms held. Those are the states that were stable in r²SCAN or might become so, and the hybrid hasn't tested any other charge. The valence-band top is the perfect cell's highest level, moved by HSE06's own step from its k-point to the true top, and the gap of 2.1 eV is HSE06's by our DFT code. These values leave out spin–orbit coupling, which widens the ground state's gap by 0.03 eV. The step from the perfect cell's highest filled level to the valence-band top is 0.16 eV, by two HSE06 runs in our DFT code on r²SCAN+rVV10's structures: the perfect supercell at its one k-point, and the crystal's own cell on a k-mesh. Having only one k-point shifts that level, usually downwards through the exact exchange, and counting the step from it cancels that error.", "A hybrid can put a charge's structures and spins in another order than r²SCAN+rVV10 does, and tends to favour bonds between anions. So any other one that r²SCAN+rVV10 had relaxed was to be repeated too, if by r²SCAN+rVV10's differences of energy it would come within 0.2 eV of being stable in HSE06, within 0.5 eV at a charge that HSE06 hadn't yet run, or within 0.8 eV where it has more such bonds than r²SCAN+rVV10's choice. That added five runs, at a charge of +2, +1, 0, −1 and −2. For the charge of 0, a state with three fewer such bonds lies 0.16 eV below the first one that HSE06 ran, and takes its place. r²SCAN+rVV10 had put it 0.10 eV above its own choice. For the charge of −1, a state with three more such bonds lies 0.06 eV below the first one that HSE06 ran, and takes its place. r²SCAN+rVV10 had put it about as low as its own choice.", "As the Fermi level rises through the gap, the defect's charge goes from +1 to 0, then −1, then −2. (+1/0) lies 0.44 eV above the valence-band top and 1.63 eV below the conduction-band bottom. (0/−1) lies 1.65 eV above the valence-band top and 0.42 eV below the conduction-band bottom. (−1/−2) lies 1.83 eV above the valence-band top and 0.24 eV below the conduction-band bottom.", "Counting from the valence-band top, the study from r²SCAN+rVV10's energies, in the same gap, has (+1/0) at 0.52 eV; (0/−1) at 1.63 eV; (−1/−2) at 1.81 eV.", "At a charge of −2, its 6 nearest S (at first 2.39 Å away) move by up to 0.5 Å outwards and 0.6 Å inwards, and two S have formed a bond of 2.13 Å. At a charge of −1, with one unpaired electron and 84% of the atoms' spin on two Pt and three S, one S atom nearby moves 2.1 Å, into the empty site, and then has 5 S at 2.29 to 2.58 Å. At a charge of 0, its 6 nearest S (at first 2.39 Å away) move by up to 0.5 Å outwards and 0.5 Å inwards, and 4 atoms have between them formed 2 S–S bonds of 2.14 Å. At a charge of +1, with one unpaired electron and 72% of the atoms' spin on two S, its 6 nearest S (at first 2.39 Å away) move by up to 0.5 Å outwards and 0.5 Å inwards, and 4 atoms have between them formed 2 S–S bonds of 2.14 Å.", "At a charge of −2 or above, the vacancy's holes can bond the anions around it in many ways. So further starting structures brought those anions together, or moved one towards the empty site. The most promising new structures, if any, were also relaxed in r²SCAN+rVV10, and count where it finds them clearly lower. A still lower one isn't ruled out. That near the conduction-band bottom, and at so high a charge, (−1/−2) may not lie in the gap at all, given the error of the correction for the cell's size.", "These further numbers aren't settled. Another state at a charge of +2 isn't counted, since a carrier is held only weakly or loosely, and a distortion that wasn't calculated might trap it. If it is counted, then by HSE06's own states, at +2, +1, 0, −1, −2 and −3, (+2/+1) lies 0.02 eV above the valence-band top.", "At a charge of −1 it has in effect become S on Pt's site beside a vacancy of S. No barrier to that change was calculated, so a plain vacancy may persist, with other levels. Only the nearest neighbours are listed, so longer bonds may be left out.", "The charge −1 is stable by only 0.09 eV, which is within this method's error, so it may not be stable at all.", "The remaining notes are on the crystal's structure and ground state.", "The crystal lies 38 meV per atom above another structure of this formula, a measured one (COD 1541044) in space group P-3m1."]}, "run_times": {"this_property": ["Our DFT code, r²SCAN single point, 2 runs (3 atoms): 3 s (196 k-points) and 5 s (578 k-points) on 4 vCPUs (AMD EPYC).", "Our DFT code, r²SCAN single point with band energies, 3 runs (3 atoms, 196 k-points): from 3 s (bands at 100 k-points) to 5 s (bands at 70 k-points) on 4 vCPUs (AMD EPYC), summing to 11 s.", "Our DFT code, HSE06 single point with band energies (3 atoms, 196 k-points, bands at 6 k-points): 31 s on 16 vCPUs (AMD EPYC).", "Our DFT code, r²SCAN single point with band energies (3 atoms, 256 k-points, bands at 4 k-points): 5 s on 4 vCPUs (AMD EPYC).", "Our DFT code, r²SCAN DFPT Γ-point phonons, permittivity and Born charges with their ground state (3 atoms, 256 k-points, further k-points of its own for the field's response): 29 s on 4 vCPUs (AMD EPYC).", "pydefect, finite-size charge corrections, 51 runs: 2 to 4 s each on 4 vCPUs, summing to 2.0 min.", "Our DFT code, HSE06 single point of the perfect supercell for the step to the valence-band top (48 atoms, 1 k-point): 16 s on 16 vCPUs (Intel Xeon).", "Our DFT code, HSE06 single point with band edges for the step to the valence-band top (3 atoms, 256 k-points): 8 s on 16 vCPUs (Intel Xeon).", "Its runs, timed or not, include those on the perfect crystal, and the semilocal search for the defect's structures."]}}